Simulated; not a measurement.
{"subject": "2H-MoS₂ with F on 1% of the S sites (3.7×10²⁰ cm⁻³)", "series": ["Dopants on 1% of the S sites of 2H-MoS₂ (3.7×10²⁰ cm⁻³)", "F on S in 2H-MoS₂"], "host": {"name": "2H-MoS₂", "space_group": "P6_3/mmc", "conventional_vectors_ang": {"a": [3.173, 0.0, 0.0], "b": [-1.587, 2.748, 0.0], "c": [0.0, 0.0, 12.436]}, "about": "Its lattice was relaxed beforehand in our DFT code, with r²SCAN+rVV10. It's the bulk layered crystal, and not a monolayer. Where the cell has several layers, only one holds a dopant.", "conduction_edge_at": "0.53 of the way from Γ to K", "valence_edge_at": "Γ"}, "cell": {"about": "One neutral dopant in a periodic cell with the undoped lattice, so the dopants form an ordered array, all of them substitutional, with no pairs, clusters or compensating defects. It doesn't show whether so much can be dissolved, or how much of it would be active in a real sample. In particular, one neutral dopant can't form a negative DX centre by taking another's electron.", "formula": "Mo50S99F", "nearest_dopants_apart_ang": 12.4, "vectors_ang": [[0.0, 0.0, -12.436], [7.933, -13.74, 0.0], [-7.933, -13.74, 0.0]]}, "structure": {"method": "r²SCAN+rVV10 in VASP 6.6.1 (our patched build), on a k-mesh of 2×2×2, shifted off Γ, with our own optimiser. PBEsol first relaxed 6 starts with no symmetry in a cell of 72 atoms: the dopant on its site, with its neighbours moved out or in, with a bond broken in either of two ways, and shaken. r²SCAN+rVV10 then relaxed the lowest few there, each with the symmetry that it nearly had, and the best once more with no symmetry and a bond stretched. The lowest, and up to three others that might be lower at this concentration, were then relaxed in this cell. A form with less symmetry is taken only if it's lower by about 0.03 eV. In r²SCAN+rVV10, a dopant whose valence differs from the replaced atom's began with a moment, and unless one is given lost it, or was lower without it. A hybrid's own relaxation, which wasn't run, might trap a carrier that this leaves free.", "site": "S site, beside 3 Mo", "point_group": "m", "keeps_the_site's_symmetry": false, "dopant's_move_ang": 0.35, "bonds_ang": ["Mo 2.155", "Mo 2.155", "Mo 2.624"], "moment_bohr_magnetons": 1.0, "the_replaced_atom's_bonds_ang": ["Mo 2.405", "Mo 2.405", "Mo 2.405"], "atoms_near_the_dopant_ang": ["F 0.000 0.000 0.000", "Mo 0.215 1.681 1.332", "Mo -1.348 -1.026 1.332", "Mo 1.884 -1.087 1.467", "S 0.244 -0.141 2.891", "S -1.352 2.601 -0.224", "S -2.929 -0.130 -0.224", "S -1.325 -2.847 -0.226", "S 1.803 2.571 -0.226", "S 1.812 -2.831 -0.184", "S 3.358 -0.154 -0.184", "Mo -2.929 1.691 1.344", "S 0.231 1.694 -3.317", "S -1.352 -1.047 -3.317", "S 1.815 -1.048 -3.315", "Mo 0.233 -3.780 1.347", "Mo 3.390 1.688 1.347", "S -1.332 2.615 2.893", "S -2.931 -0.154 2.893"], "other_forms": [{"energy_over_it_eV": 0.22, "site": "S site, beside 3 Mo", "point_group": "3m", "keeps_the_site's_symmetry": true, "dopant's_move_ang": 0.23, "bonds_ang": ["Mo 2.266", "Mo 2.266", "Mo 2.266"], "moment_bohr_magnetons": 1.0}], "notes": ["Another site or form lies close, and the other methods might prefer it."]}, "lattice_strain": {"method": "r²SCAN+rVV10 in VASP 6.6.1 (our patched build): the doped cell's stress, less the undoped cell's and corrected for the plane waves' cutoff and the forces left on its atoms, over the host's stiffness. This is the strain that would free the cell, to first order, averaged over the dopant's orientations. It includes the free carriers' own effect. The bands below are at the undoped lattice, and the gap's further change is the undoped host's under this strain, in r²SCAN+rVV10.", "known_error": "Against measured lattices, for 17 dopants in Si, Ge, diamond, GaAs, GaSb and two oxides, the median error in the strain over the dopants' density was 0.25 Å³, or 9%, with every sign right, which passed our check. In those oxides, Nb's in SrTiO₃ was 1% too large, and Sn's in In₂O₃ 37% too small. It has no layered host.", "mean_linear_strain_percent": -0.041, "by_axis_percent": {"across c": -0.043, "along c": -0.038}, "linear_strain_over_the_dopants'_density_ang3": -1.12, "gap's_further_change_eV": -0.001}, "bands": {"method": "Each method is a self-consistent run in VASP 6.6.1 (our patched build) on the structure above, with a Gaussian smearing of 0.08 eV and no spin–orbit coupling. Our own script unfolds its orbitals by projecting them on the host's Bloch states. A doped cell's band edge is where most of the weight of the host's edge state has gone, so the dopant's own states may lie in the gap beyond it. Where the dopant splits degenerate states, an edge or valley is the mean of those that fold onto one k-point of the cell. Changes are from the same cell with no dopant, and an edge's own shift is against the mean potential at the cores of the host's atoms beyond the dopant's neighbours. A share on an atom is that of the weight within all the atoms' spheres. Carriers count as free where over half of their orbital (or 35%, if that gives a whole number of them) lies on the host's few states nearest the edge, or nearly all on its nearest dozen, and the edge itself holds some. Two filled orbitals that share one such state evenly count as one. The plane waves reach 430 eV, with the PAW files F, Mo_sv and S_GW. The array folds host states near the conduction edge onto each other, and the dopant's self-consistent potential mixes them. The scattering potential is the root-mean-square matrix element between those that first become nearly level, about 0.01 eV from the edge and 0.79 Å⁻¹ apart, times the cell's volume. Where a second band is nearly level at the same wavevector, the mean includes the element with it too, which may be zero by symmetry. In the Born approximation the rate of scattering between them goes as its square. It isn't a mobility, and says nothing of scattering between other states. It's left out where the dopant mixes them strongly with further levels. Levels are from the doped cell's valence edge, and their ranges are over the k-points that were run. The dopant's own are the states with over a quarter of their weight on it, within the energies that were looked at. For these levels, an edge that isn't well defined is taken as the undoped cell's, aligned by the potential at the cores, or, in a cell with no free carriers or partly filled band, as its lowest empty level, if that is higher.", "known_error": "Which of a dopant's carriers are bound, and its own levels, weren't checked against measurements, and one dopant in a cell can't be a mixture of charge states. Mo on 6.25% of In₂O₃'s In sites has no free electrons here in HSE06, though measured Mo-doped films have 2 to 5×10²⁰ cm⁻³. In our tests on F in ZnO and Al in Si, a cutoff of 620 eV with finer grids moved the meta-GGAs' change of gap, Fermi level and mass by at most 1%. For Al in 54 atoms of Si, a finer k-mesh moved HSE06's by 3%, 1% and under 1%. The array's shape matters. For 147 dopants in two shapes of cell, scaled to one concentration, r²SCAN's change of gap differed by a median of 0.012 eV (28% of it), and for one in ten by over 0.04 eV, or more than its own size. ", "r²SCAN, a meta-GGA": {"k_mesh": "2×2×2, shifted off Γ", "spin": "It was started with a moment, and the array's moments are all parallel. An edge's level is the two spins' mean.", "outcome": "It gives no free carriers.", "moment_bohr_magnetons": {"cell": 1.0, "in_the_dopant's_sphere": 0.05, "in_its_neighbours'": 0.83}, "undoped_gap_eV": 1.03, "gap_change_eV": -0.004, "conduction_edge": {"shift_eV": -0.009, "weight_kept_percent": 89, "on_the_dopant_percent": 1.3, "split_in_the_majority_spin_between": [{"shift_eV": -0.019, "weight_percent": 72}, {"shift_eV": 0.031, "weight_percent": 16}], "minority_spin_over_majority_eV": 0.0}, "valence_edge": {"shift_eV": -0.005, "weight_kept_percent": 98, "on_the_dopant_percent": 0.1, "minority_spin_over_majority_eV": 0.008}, "gap_between_the_cell's_filled_and_empty_bands_at_the_k_points_run_eV": 0.72, "next_valleys": [{"band": "conduction", "at": "K", "from_the_edge_when_undoped_eV": 0.065, "change_eV": -0.016}], "scattering_potential_for_electrons_eV_ang3": 54.0, "impurity_bands_in_the_gap": [{"spin": "majority", "mean_eV": 0.27, "range_eV": [0.26, 0.28], "filled_percent": 100, "on_the_dopant_percent": 6, "on_its_neighbours_percent": 63, "can_hold_electrons": 1}], "energies_looked_at_eV": [-1.2, 1.8], "notes": ["The cell's own gap is narrower than that between these edges, since other states lie between them."]}, "TASK, a meta-GGA made for band gaps": {"k_mesh": "2×2×2, shifted off Γ", "spin": "It was started with a moment, and the array's moments are all parallel. An edge's level is the two spins' mean.", "outcome": "It gives no free carriers.", "moment_bohr_magnetons": {"cell": 1.0, "in_the_dopant's_sphere": 0.04, "in_its_neighbours'": 0.95}, "undoped_gap_eV": 1.226, "conduction_edge": {"note": "It isn't well defined, since the dopant spreads its weight over levels that lie well apart.", "split_in_the_majority_spin_between": [{"shift_eV": -0.066, "weight_percent": 20}, {"shift_eV": -0.022, "weight_percent": 31}, {"shift_eV": 0.023, "weight_percent": 33}, {"shift_eV": 0.158, "weight_percent": 10}]}, "valence_edge": {"shift_eV": -0.006, "weight_kept_percent": 99, "on_the_dopant_percent": 0.1, "minority_spin_over_majority_eV": 0.011}, "gap_between_the_cell's_filled_and_empty_bands_at_the_k_points_run_eV": 0.73, "next_valleys": [{"band": "conduction", "at": "K", "from_the_edge_when_undoped_eV": -0.071, "change_eV": null}], "impurity_bands_in_the_gap": [{"spin": "majority", "mean_eV": 0.35, "range_eV": [0.34, 0.35], "filled_percent": 100, "on_the_dopant_percent": 5, "on_its_neighbours_percent": 63, "can_hold_electrons": 1}, {"spin": "majority", "mean_eV": 1.17, "range_eV": [1.08, 1.22], "filled_percent": 0, "on_the_dopant_percent": 3, "on_its_neighbours_percent": 47, "can_hold_electrons": 1}], "energies_looked_at_eV": [-1.2, 1.9], "notes": ["In this method the undoped conduction band has another state 0.07 eV further into the gap than the edge that is followed, and so a narrower gap than is given."]}, "LAK, a meta-GGA made for gaps and bonding": {"k_mesh": "2×2×2, shifted off Γ", "spin": "It was started with a moment, and the array's moments are all parallel. An edge's level is the two spins' mean.", "outcome": "It gives no free carriers.", "moment_bohr_magnetons": {"cell": 1.0, "in_the_dopant's_sphere": 0.05, "in_its_neighbours'": 0.92}, "undoped_gap_eV": 1.081, "gap_change_eV": -0.004, "conduction_edge": {"shift_eV": -0.01, "weight_kept_percent": 88, "on_the_dopant_percent": 1.2, "split_in_the_majority_spin_between": [{"shift_eV": -0.011, "weight_percent": 88}, {"shift_eV": 0.193, "weight_percent": 8}], "minority_spin_over_majority_eV": 0.002}, "valence_edge": {"shift_eV": -0.006, "weight_kept_percent": 98, "on_the_dopant_percent": 0.1, "minority_spin_over_majority_eV": 0.01}, "gap_between_the_cell's_filled_and_empty_bands_at_the_k_points_run_eV": 0.851, "next_valleys": [{"band": "conduction", "at": "K", "from_the_edge_when_undoped_eV": 0.039, "change_eV": -0.013}], "scattering_potential_for_electrons_eV_ang3": 52.0, "impurity_bands_in_the_gap": [{"spin": "majority", "mean_eV": 0.2, "range_eV": [0.19, 0.2], "filled_percent": 100, "on_the_dopant_percent": 5, "on_its_neighbours_percent": 62, "can_hold_electrons": 1}], "energies_looked_at_eV": [-1.2, 1.8], "notes": ["The cell's own gap is narrower than that between these edges, since other states lie between them."]}, "no_result": {"HSE06": "It wasn't run in this cell."}, "agreement": "The methods agree on the number of free carriers. At the undoped lattice the gap changes by no more than 0.01 eV in r²SCAN and LAK."}, "run_times": ["PBEsol relaxation of a doped cell in VASP, 6 runs (72 atoms): 535 to 1,320 s each on 8 vCPUs (AMD EPYC, Intel Xeon).", "r²SCAN+rVV10 relaxation of a doped cell in VASP, 5 runs (72 to 150 atoms): 2,176 to 8,502 s each on 32 vCPUs (AMD EPYC, Intel Xeon).", "r²SCAN bands of the doped cell in VASP (150 atoms): 6,213 s on 32 vCPUs (AMD EPYC).", "r²SCAN bands of the undoped cell in VASP (150 atoms): 2,036 s on 32 vCPUs (Intel Xeon).", "TASK bands of the doped cell in VASP (150 atoms): 7,800 s on 32 vCPUs (AMD EPYC).", "TASK bands of the undoped cell in VASP (150 atoms): 1,486 s on 32 vCPUs (Intel Xeon).", "LAK bands of the doped cell in VASP (150 atoms): 5,403 s on 32 vCPUs (AMD EPYC).", "LAK bands of the undoped cell in VASP (150 atoms): 2,017 s on 32 vCPUs (AMD EPYC).", "r²SCAN+rVV10 stress of the doped cell in VASP (150 atoms): 5,203 s on 32 vCPUs (AMD EPYC).", "r²SCAN+rVV10 stress of the undoped cell in VASP (150 atoms): 1,183 s on 32 vCPUs (Intel Xeon)."]}